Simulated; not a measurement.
{"title": "HBr splitting its H–Br bond, from starts over SnBr₂ and O, on bare rutile SnO₂(110) (after 2 HBr)", "sort": "a cation's further halogenation", "process": "chemical etching, by neutral molecules or atoms in a vacuum, with no ions, light or solvent", "equation": "*SnBr₂ + HBr(g) → *SnBr₂–Br + H (on 1 O)", "notation": "A star marks an atom that is bound to the rest of the solid, a dot a dangling bond, and (g) one molecule or atom in the gas. A cation is written with every halogen that touches it, shared ones included, and without its other anions, so that isn't its valence.", "surface": "bare rutile SnO₂(110). The surface had already been through *Sn + *O + HBr(g) → *Sn–Br + *O–H. Then came *SnBr + *O + HBr(g) → *SnBr–Br + *O–H. Each earlier step gave the lowest such product that a search found, whatever its barrier. A freer search of one of those steps ended with another bond broken, and the search for this step didn't start from that form, whatever its energy.", "molecules": ["HBr, hydrogen bromide"], "series": [{"series": "A molecule parts over two of the surface's atoms (the etchant: HBr; the proton's relay: none; the earlier steps: 2 × HBr on one cation; the atoms to which its halves are drawn: a cation and O)", "what_changes": "the surface and its site", "here": "bare rutile SnO₂(110); Sn and O"}, {"series": "A molecule parts over two of the surface's atoms (the etchant: HBr; the proton's relay: none; the surface: bare rutile SnO₂(110); the atoms to which its halves are drawn: Sn and O; the earlier steps' gas: HBr)", "what_changes": "the number of earlier steps on that atom", "here": "2"}, {"series": "A molecule parts over two of the surface's atoms (the etchant: HX; the proton's relay: none; the surface: bare rutile SnO₂(110); the earlier steps: 2 × HX on one Sn; the atoms to which its halves are drawn: Sn and O)", "what_changes": "the halogen X", "here": "Br"}], "method": {"slab": "The slab was cut from the bulk crystal, with 4 trilayers, of which the lowest 2 are held. Its back is bare and relaxed. For this record DFT relaxed all but the 72 held atoms of the slab's 148 (Sn₄₈H₂O₉₆Br₂), in a periodic cell of 11.71 by 11.71 Å at 70° (1.29 nm²) that is 30 Å high. The cell's sides and the held atoms' places were set beforehand, with our DFT code, another plane-wave PAW code.", "dft": "Plane-wave PAW DFT in VASP 6.6.1, with a cutoff of 500 eV, the Γ point alone, Gaussian smearing of 0.01 eV and a dipole correction. Each gas is one molecule in a box, at the same cutoff. The PAW datasets are VASP's Br_GW, H_GW, O_GW_new and Sn_d, whose projectors are applied in real space on slabs. Structures were converged on r²SCAN+rVV10's own forces, to 0.03 eV/Å unless a doubt says otherwise, by our optimiser, in which a learned potential only chooses the next point. Each energy is then a single point from a fresh start, with its total moment held at a whole number. Where a closed shell on a slab had orbitals that polarise easily, or a narrow gap, a start with opposed moments was tried too, and a triplet if that won, if the gap was narrow or, in r²SCAN+rVV10, if one atom had filled and empty levels close together. A molecule with a small gap was tried at other total moments. Other methods began from r²SCAN+rVV10's moments, and on a slab kept an open shell's total. The lowest state is given, and that search can miss a lower one. The values in HSE06-D3(BJ), rev-vdW-DF2 and RPBE are such single points on r²SCAN+rVV10's structures, and not those methods' own minima or saddles. RPBE has no dispersion term, so can put a state that dispersion binds, as it does a large adsorbed molecule, far too high. The values on a finer k-mesh are single points on the same structures. Short launches in RPBE start each run, seed its spins, and print the charges of r²SCAN+rVV10's orbitals, which they then hold still. Their energies and forces, of which VASP can warn, aren't used. HSE06's exact exchange is on VASP's coarser grid (PRECFOCK = Fast), which by an estimate puts about 1% of such cases off by 0.02 to 0.05 eV, or over 10% of a small value.", "search": "Paths were searched with the potential PET-MAD (PET-MAD-S 1.6, learned from r²SCAN without spin), with D3(BJ) added. From 6 choices of reacting atoms it relaxed 80 poses with the bonds half made, tried to climb from 16 of them to saddles, and drove the bonds from 10 other starts, and found 10 paths, repeats included. The choices were of these sorts: over two bonded atoms; over two atoms that aren't bonded. One of the lowest paths was then tried in DFT. A lower path, or another reaction altogether, may exist. Any barrier between the gas and the path's start wasn't searched for in DFT. Beside those counts, a second search from 40 new starts, with another learned potential, offered DFT one further path.", "zero_point_terms": "They are harmonic, from the vibrations of 10 atoms at and around the reacting bonds, with all the others held. DFT's are from central differences of 0.03 Å, which soften the turning of an X–H, so that a free H₂'s or HF's reads up to about 200i cm⁻¹. "}, "known_errors": ["This sort of step hasn't been checked against measurements. Where 17 saddles from the same search were set against experiments, mostly for small molecules on silicon and metals, r²SCAN+rVV10's energy from the gas was off by 0.38 eV on average (70% of their mean size), and too low in 16. These checks, and any counts of repeated searches, are from calculations in our DFT code, another code. The quickest 26 of 28 steps that were searched afresh in both codes had the same sort of outcome, though in one a search found only a part of the path. Their r²SCAN+rVV10 barriers and other energies differed by a mean 0.018 eV (under 2%), and by at most 0.05 eV but for two reaction energies (0.13 and 0.28 eV), whose searches probably found different products. The other 2 weren't compared.", "In a random 44 steps with a whole barrier, a harder search from another seed moved that by a mean 0.04 eV (3%), and lowered no highest saddle by over 0.05 eV, but in two it found only a barrier 0.3 or 0.5 eV (5 or 48%) higher. Of eight with a partial or stray path, it lowered one by 1.05 eV (75% of those barriers' mean). Of 11 with no barrier, it gave a saddle in one. ", "Energies are electronic ones, extrapolated to no smearing, with no zero-point, thermal or entropy terms and no spin–orbit coupling. They hold for this slab and coverage, and the slab's size wasn't varied for this case.", "A surface that earlier steps prepared may not be in its lowest form. "], "doubts": ["Binding on this face changes with the number of layers. On the bare slab, split water is bound about 0.1 eV (6%) more weakly than with five or six.", "Some of these results are doubtful; see the notes after them."], "reacting_bonds": {"mechanism_searched": "The molecule's Br goes to Sn. Its H is drawn towards O, but may end elsewhere.", "site_and_mechanism": "over two bonded atoms", "bonds_to_form": ["Sn115–Br149"], "bonds_to_break": ["Br149–H150"], "pairs_that_the_search_drew_together": ["O133–H150"], "bonds_free_to_break_or_stay": ["Sn115–O133"]}, "outcome": "No barrier was found along this path. DFT followed it downhill to the reacted state. It starts 0.24 eV below the reactants apart, with the gas's nearest atom 2.5 Å from one of the surface's. The reacting atom loses a halogen on the way, so the path doesn't end in the named product.", "values": [{"quantity": "barrier from the path's start to its end", "definition": "No saddle was found, in r²SCAN+rVV10. The other methods didn't test that.", "eV": {"r²SCAN+rVV10": 0.0}}, {"quantity": "reaction energy, with further reactions", "definition": "The energy of the path's end less that of the reactants apart. It's negative where the step releases energy. The product is the minimum in which this path ends, and may not be the lowest. It isn't that of the equation as written, since other bonds have changed too (in the path's end, Sn115–Br147 parted).", "eV": {"r²SCAN+rVV10": -2.63, "HSE06-D3(BJ)": -2.67, "rev-vdW-DF2": -2.39, "RPBE": -2.25, "r²SCAN+rVV10 on a finer k-mesh": -2.63}, "agreement": "The slab's 3 methods with dispersion agree on the sign, and span 0.28 eV, or 11% of r²SCAN+rVV10's value. RPBE, without dispersion, has the same sign as r²SCAN+rVV10.", "zero_point_term_to_add_eV": {"r²SCAN+rVV10": 0.14}}], "states": {"about": "All of these are r²SCAN+rVV10's, unless a key names another method. An atom's number is its place in the cell, and a bonded neighbour is any atom within about 1.3 times the sum of the covalent radii, which at a saddle can be a mere contact. Energies count from the surface before the step, with any arriving gas far away. Stiff vibrations are the harmonic ones above 1300 cm⁻¹, of the atoms around the reacting bonds alone. A slab's gap and edges are those of the whole thin slab at its k-points, surface states and underside included, so they aren't the material's own. Where a molecule has no bound empty level, its LUMO is a state of its box. The dipole is the whole cell's, and is positive where its positive end is on top. Bader's charges are from VASP's smooth valence density, in basins that critic2 found, and in tests lay up to 0.23 e from those of our DFT code (about 6% of Si's, and 10% of H's). ", "in_order": [{"state": "the surface before the step", "is": "a minimum", "lengths_Å": {"Sn115–O133": 2.02}, "bonded_neighbours_Å": {"Sn115": "O133 2.02, O142 2.06, O127 2.15, O132 2.28, Br145 2.46, Br147 2.86", "O133": "Sn115 2.02, Sn116 2.02"}, "bader_charges_e": {"Sn115": 2.22, "O133": -1.14}, "gap_eV": {"r²SCAN+rVV10": 0.96, "HSE06-D3(BJ)": 1.9}, "band_edges_from_the_vacuum_eV": {"r²SCAN+rVV10": {"highest_filled": -7.25, "lowest_empty": -6.29}, "HSE06-D3(BJ)": {"highest_filled": -8.02, "lowest_empty": -6.12}}, "dipole_e_Å": -0.02, "angles_deg": {"Sn115–O133–Sn116": 103}}, {"state": "the arriving gas", "is": "a molecule of HBr", "lengths_Å": {"Br149–H150": 1.42}, "stiff_vibrations_per_cm": [2650], "bonded_neighbours_Å": {"Br149": "H150 1.42", "H150": "Br149 1.42"}, "bader_charges_e": {"Br149": -0.13, "H150": 0.13}, "homo_lumo_gap_eV": {"r²SCAN+rVV10": 6.77, "HSE06-D3(BJ)": 7.31}}, {"state": "the path's start", "is": "no minimum, but the point from which DFT's free relaxation began, as the potential's search placed it", "energy_eV": -0.24, "lengths_Å": {"Sn115–Br149": 4.49, "Br149–H150": 1.42, "O133–H150": 2.47, "Sn115–O133": 2.03}}, {"state": "the path's end", "is": "a minimum", "energy_eV": -2.63, "lengths_Å": {"Sn115–Br149": 2.48, "Br149–H150": 3.4, "O133–H150": 0.97, "Sn115–O133": 2.14}, "stiff_vibrations_per_cm": [3754], "bonded_neighbours_Å": {"Sn115": "O133 2.14, O142 2.15, O143 2.21, O127 2.24, Br149 2.48, Br145 2.50", "O133": "H150 0.97, Sn115 2.14, Sn116 2.16", "Br149": "Sn115 2.48", "H150": "O133 0.97"}, "bader_charges_e": {"Sn115": 2.19, "O133": -1.29, "Br149": -0.47, "H150": 0.66, "sum over the atoms from the gas": 0.19}, "gap_eV": {"r²SCAN+rVV10": 0.97, "HSE06-D3(BJ)": 1.69}, "dipole_e_Å": -0.08, "other_bonds_since_the_reactants": "Sn115–O143 formed, and Sn115–O132 and Sn115–Br147 parted"}]}, "structures": {"about": "Positions in Å of the reacting groups and the atoms that hold them, with the vacuum along +z. The minima and saddles are r²SCAN+rVV10's. The slab is periodic in its plane, so two bonded atoms may be printed a cell apart.", "the path's start": "Sn115 9.56 3.81 19.01; Sn116 12.26 4.72 17.61; O127 10.18 4.74 17.17; O132 7.90 2.90 17.71; O133 11.45 4.43 19.45; O142 8.14 5.29 18.90; O143 10.48 7.27 18.83; Br145 9.05 2.24 20.83; Br147 11.36 2.30 17.38; Br149 10.76 5.61 22.95; H150 11.49 5.25 21.78", "the path's end": "Sn115 9.98 5.34 19.86; Sn116 12.38 4.74 17.55; O127 10.37 4.95 17.69; O132 7.79 2.90 17.36; O133 12.08 4.96 19.67; O142 8.09 5.61 18.87; O143 10.38 7.28 18.86; Br145 9.31 3.10 20.74; Br147 11.32 2.47 17.99; Br149 9.97 6.60 22.00; H150 12.64 5.54 20.20"}, "notes_on_the_results": {"doubts": ["By the path's end, Sn115–Br147 parted too. The search didn't ask for that, and the energies include it.", "On this path Sn115 moves by 1.8 Å and parts from O132 and Br147, so the values include pulling it from its site. The molecule may split more easily in another way."]}, "run_times": ["search for the lowest product with the learned potential PET-MAD and D3(BJ), 4 runs (146 to 150 atoms): 367 to 614 s each on 16 vCPUs (AMD EPYC).", "r²SCAN+rVV10 relaxation in VASP, with the learned potential PET-MAD choosing the steps (144 atoms): 1,544 s on 16 vCPUs (AMD EPYC).", "r²SCAN+rVV10 single point in VASP, after a rough start in RPBE, 14 runs (144 to 150 atoms): 328 to 3,928 s each on 32 vCPUs (AMD EPYC, Intel Xeon).", "r²SCAN+rVV10 relaxation of a molecule in VASP, with the learned potential PET-MAD choosing the steps (2 atoms): 61 s on 8 vCPUs (AMD EPYC).", "r²SCAN+rVV10 single point of a molecule in VASP, after a rough start in RPBE, 2 runs (2 atoms): 43 to 95 s each on 8 vCPUs (AMD EPYC, Intel Xeon).", "r²SCAN+rVV10 relaxation in VASP, with the learned potential PET-MAD choosing the steps, 9 runs (146 to 150 atoms): 524 to 2,965 s each on 32 vCPUs (AMD EPYC, Intel Xeon).", "relaxations with the learned potential PET-MAD and D3(BJ) (148 atoms): 311 s on 8 vCPUs (Intel Xeon).", "search for the step's paths with the learned potential PET-MAD and D3(BJ) (150 atoms): 1,229 s on 16 vCPUs (AMD EPYC).", "starts for a second search with the learned potential PET-MAD and D3(BJ) (150 atoms): 470 s on 8 vCPUs (AMD EPYC).", "searches for saddles and their ends with a learned potential, and not DFT (150 atoms): 47 s on one shared H100.", "single points on a second search's paths with the learned potential PET-MAD and D3(BJ) (150 atoms): 110 s on 4 vCPUs (Intel Xeon).", "r²SCAN+rVV10 search for saddles and their ends in VASP, with the learned potential PET-MAD choosing the steps (150 atoms): 4,970 s on 32 vCPUs (Intel Xeon).", "rev-vdW-DF2 single point of a molecule in VASP, after a rough start in RPBE (2 atoms): 32 s on 8 vCPUs (AMD EPYC).", "RPBE single point of a molecule in VASP, after a rough start in RPBE (2 atoms): 15 s on 8 vCPUs (AMD EPYC).", "HSE06-D3(BJ) single point of a molecule in VASP, after a rough start in RPBE (2 atoms): 23 s on 8 vCPUs (AMD EPYC).", "rev-vdW-DF2 single point in VASP, after a rough start in RPBE, 2 runs (148 to 150 atoms): 926 to 1,006 s each on 16 vCPUs (Intel Xeon).", "RPBE single point in VASP, after a rough start in RPBE, 2 runs (148 to 150 atoms): 1,533 to 1,706 s each on 16 vCPUs (Intel Xeon).", "HSE06-D3(BJ) single point in VASP, after a rough start in RPBE, 2 runs (148 to 150 atoms): 5,858 to 11,293 s each on 32 vCPUs (AMD EPYC).", "r²SCAN+rVV10 force constants by finite differences in VASP, 2 runs (148 to 150 atoms): 9,632 to 10,723 s each on 32 vCPUs (Intel Xeon).", "r²SCAN+rVV10 force constants by finite differences in VASP (2 atoms): 238 s on 8 vCPUs (AMD EPYC)."]}